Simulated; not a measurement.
{"formula": "C12H24INaO6", "space_group": "R-3", "property": "large polarons", "method": {"name": "r²SCAN+rVV10, by Fröhlich's model and Feynman's solution of it, from the band masses, the Born charges and the vibrations at Γ, with the response to a field in r²SCAN", "program": "dft", "known_error": "In our tests on six simple semiconductors and halides, the electrons' coupling lay within 20% of the value that follows from measurements in five (listed by Devreese, arXiv:cond-mat/0004497) and was half of it in CuCl (whose measured phonon we took from memory), and holes, edges of d or f bands and compounds of Pb, Bi or Po weren't tested."}, "notes": ["Spin–orbit coupling is left out. Where an edge is made of the levels of I, other than s levels, it can change that carrier's mass severalfold, and the other values change with the mass.", "Masses are in electron masses, at the polar phonons' energy from each band edge, and α is the Fröhlich coupling. The model leaves out short-range forces, which can trap a carrier whatever its α.", "Here k is in the reciprocal vectors of the cell that is given.", "The remaining notes are on the crystal's structure and ground state.", "The gap in r²SCAN+rVV10 is typically 20 to 30% too narrow, by our tests.", "With spin–orbit coupling a gap in r²SCAN+rVV10 is usually too narrow, so it needn't be nearer the real one than the gap without."], "caution": "Some of these results are doubtful; see the notes after them.", "structure": {"cell": {"a": 10.627, "c": 12.274}, "sites": [["Na", "3a", 0, 0, 0], ["H", "18f", -0.0008, 0.4863, 0.305], ["H", "18f", 0.0159, 0.8857, 0.2509], ["H", "18f", 0.0315, 0.7316, 0.2143], ["H", "18f", 0.0216, 0.7528, 0.7202], ["C", "18f", 0.0149, 0.5262, 0.3885], ["C", "18f", 0.0411, 0.2225, 0.7852], ["O", "18f", 0.0769, 0.2079, 0.8951], ["I", "3b", 0, 0, 0.5]], "relaxed_in": "r²SCAN+rVV10", "starting_structure": "a measured one from the Crystallography Open Database"}, "values": {"electron_frohlich_coupling": null, "electron_polaron_binding_meV": null, "electron_polaron_mass_m_e": null, "hole_frohlich_coupling": null, "hole_polaron_binding_meV": null, "hole_polaron_mass_m_e": null, "mean_longitudinal_polar_phonon_meV": null}, "ground_state": {"method": "r²SCAN+rVV10", "program": "dft", "energy_above_hull_meV_per_atom": 199, "magnetic_order": "none"}, "notes_on_the_results": {"notes": ["A polar vibration is so soft that the coupling depends on small errors in the forces. The lowest polar one lies at 33 cm⁻¹, and its kinetic energy is 64% I, 18% C and 12% O. Adding (2.5 meV)² to the square of each vibration's energy changes the coupling by more than our limit of 8%.", "ε∞ is 2.51 and ε₀ is too large to be sure of, and 1/ε∞ − 1/ε₀, as a mean over directions, is 0.165. The longitudinal polar modes that screen most lie between 5 and 40 meV. One mean stands for them only roughly. Of all this, only ε∞ counts as a value.", "Electrons, at Γ: the conductivity mass is 0.95, and α uses ⟨√m⟩² = 0.95. Summed over the polar modes, α is 6.59, and with a mean phonon of 11 meV the length √(ħ/2mω) is 19.2 Å. The polaron is bound by 81.9 meV, and its mass is 9.4. The polaron's binding and mass are unsure, since so strongly coupled a carrier may well trap itself and hop, which a large polaron's model doesn't describe. None of these numbers for the electrons counts as a value, since they rest on that soft vibration.", "Holes, at the zone-boundary point k = (0.5, 0, 0.5): the conductivity mass is 4.9, and α uses ⟨√m⟩² = 5.6. Summed over the polar modes, α is 15.74, and with a mean phonon of 11 meV the length √(ħ/2mω) is 7.9 Å. The polaron is bound by 321 meV, and its mass is 9700. With the band's anisotropy, the coupling is taken to add to the polaron's mass as α = 18.47 would in a round band. By direction and band, the masses run from about 2.7 to 17 or more, so one mass stands for them only roughly. The polaron's binding and mass are unsure, since so strongly coupled a carrier may well trap itself and hop, which a large polaron's model doesn't describe. None of these numbers for the holes counts as a value, since they rest on that soft vibration, and since in r²SCAN+rVV10 another valley at the zone-boundary point k = (0.5, 0.5, 0), or a flat stretch of the band, lies within 0.05 eV of their edge, and the model leaves that out.", "The remaining notes are on the crystal's structure and ground state.", "Its volume ends 5% smaller than in the measured structure from which it began."]}, "run_times": {"this_property": ["r²SCAN+rVV10 finite-difference Γ-point phonons with their ground state (44 atoms, 3×3×3 k-mesh): 3.0 min on 16 vCPUs (AMD EPYC).", "r²SCAN DFPT permittivity and Born charges with their ground state (44 atoms, 3×3×3 k-mesh, further k-points of its own for the field's response): 15 s on 16 vCPUs (AMD EPYC).", "r²SCAN+rVV10 single point with band energies, 5 runs (44 atoms, 3×3×3 k-mesh): from 5 s (bands at 7 k-points) to 15 s (bands at 189 k-points) on 16 vCPUs (AMD EPYC), summing to 46 s.", "Together these used 64 vCPU-minutes."]}}